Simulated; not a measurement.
{"formula": "BaFe2Se3", "space_group": "Pm", "property": "band gap", "method": {"name": "HSE06, without phonons or spin–orbit coupling", "program": "dft", "known_error": "In our tests on 44 magnetic insulators of 3d metals, HSE06 missed the measured gap, mostly an edge of absorption, by 0.7 eV on average, and was usually too wide."}, "notes": ["Whether the gap is direct is judged in the zone of the magnetic cell, which is twice as large as the crystal's primitive cell and folds its bands.", "HSE06 can open a false gap in a magnetic chalcogenide, pnictide or intermetallic compound of V, Cr, Fe, Co or Ni that is really a metal, or make a real gap far too wide: in one of our tests three times the measured one.", "The remaining notes are on the crystal's structure and ground state.", "r²SCAN's large moments can open a gap in a chalcogenide or pnictide of Fe, Co or Ni that is really a metal, as FeSe is, though a real gap may also be over twice as wide.", "r²SCAN+rVV10 can choose the wrong magnetic order, or give one to a crystal that really has none."], "structure": {"cell": {"a": 7.526, "b": 5.403, "c": 7.591, "beta": 106.54}, "sites": [["Ba", "1a", 0, 0, 0], ["Ba", "1b", 0.3607, 0.5, 0.6459], ["Fe", "2c", 0.5244, 0.234, 0.2003], ["Fe", "2c", 0.8362, 0.2366, 0.457], ["Se", "1a", 0.102, 0, 0.4536], ["Se", "1a", 0.4504, 0, 0.9199], ["Se", "1a", 0.5674, 0, 0.4957], ["Se", "1b", 0.2673, 0.5, 0.1927], ["Se", "1b", 0.7815, 0.5, 0.1848], ["Se", "1b", 0.912, 0.5, 0.7267]], "relaxed_in": "r²SCAN+rVV10", "starting_structure": "a calculated one from the Materials Project"}, "values": {"band_gap_eV": 1.97, "gap_type": "indirect, but nearly direct", "least_direct_gap_eV": 1.98}, "measured": ["Measured on BaFe2Se3 (Pnma): band gap 0.25 eV (single crystal, 300 K, optical conductivity onset from reflectivity)."], "ground_state": {"method": "r²SCAN+rVV10", "program": "dft", "energy_above_hull_meV_per_atom": 0, "band_gap_eV": 0.9, "magnetic_order": "antiferromagnetic"}, "notes_on_the_results": {"notes": ["The remaining notes are on the crystal's structure and ground state.", "The crystal's relaxation began in space group Cmcm with 12 atoms in the primitive cell, and didn't keep that symmetry."]}, "run_times": {"this_property": ["HSE06 single point with band energies (24 atoms, 12 k-points, bands at 3 k-points, spin-polarised): 2.1 min on 32 vCPUs (AMD EPYC)."]}}